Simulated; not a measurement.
{"formula": "Sr8TlIn2", "space_group": "C2/m", "property": "relaxed structure and formation energy", "method": {"name": "r²SCAN", "program": "our DFT code", "known_error": "On alloys and other crystals with few anions or none in our tests, it missed measured formation enthalpies by 0.05 eV per atom and volumes by 1.5% on average. Its competing phases and elements may have used any of our builds. Put on one zero, their energies agreed within 0.13 meV per atom in nine of ten, but about one magnetic run in fifty ended in another state."}, "notes": ["A learned potential took the relaxation's first steps, and DFT finished it. No distortion of lower symmetry was looked for, except any that an order of spins or orbitals brings, so the crystal may be unstable against one.", "The values with spin–orbit coupling rest on a further run, with no atom moved and the spins started along c. All the others leave it out. In our tests on six compounds, our DFT code and VASP differed by 0.01 eV per atom on average in the coupling's effect on the formation energy.", "The hull is built from a list of measured and predicted phases of these elements, in the same method. Most of those were relaxed by a learned potential and then loosely by DFT, which in a few left the potential's cell as it was.", "Without spin–orbit coupling, which lowers free atoms of Tl, Pb, Bi and Po, the cohesive energy is too high.", "The states at the Fermi level are averaged over about 0.1 eV.", "A label such as Sr1 counts that element's sites, in the structure's order.", "The formation energy is relative to fcc Sr (ferromagnetic in r²SCAN, unlike the real metal; the moments lower that metal by about 8 meV per Sr atom), hcp Tl and tetragonal In.", "Our list of phases has no other structure of this formula, so none was compared."], "caution": "Some of these results are doubtful; see the notes after them.", "values": {"formation_energy_eV_per_atom": -0.368, "energy_above_hull_meV_per_atom": 0, "cohesive_energy_eV_per_atom": 2.3, "band_gap_eV": 0.0, "states_at_fermi_level_per_eV_per_atom": 0.3, "unenhanced_sommerfeld_coefficient_mJ_per_K2_per_mol_of_atoms": 0.7, "density_g_per_cm3": 4.14, "volume_Å3_per_atom": 41.36, "magnetic_order": "ferromagnetic", "kind_of_order_is_decided_in_this_method": false, "net_moment_μB_per_formula_unit": 0.98, "formation_energy_with_spin_orbit_eV_per_atom": -0.38, "band_gap_with_spin_orbit_eV": 0.0, "states_at_fermi_level_with_spin_orbit_per_eV_per_atom": 0.3, "dimensions_of_bonding": 3, "is_polar": false, "nearest_neighbours_Å": {"Sr–In": 3.38, "Sr–Tl": 3.48}, "neighbours": {"Sr1": "1 Tl at 3.48 Å, 2 In at 3.64 Å and 7 Sr at 3.90 to 4.38 Å", "Sr2": "3 In (1 at 3.43 and 2 at 3.66 Å), 1 Tl at 3.52 Å and 6 Sr at 3.92 to 3.97 Å", "Sr3": "3 In (1 at 3.38 and 2 at 3.76 Å) and 8 Sr at 3.90 to 4.26 Å", "Sr4": "1 In at 3.45 Å, 2 Tl at 3.52 Å and 10 Sr at 3.92 to 4.58 Å", "Tl": "8 Sr (2 at 3.48 and 6 at 3.52 Å) [cube]", "In": "9 Sr at 3.38 to 3.76 Å"}, "lowest_mixture_of_other_formulas": [{"formula": "Sr28In11", "space_group": "Imm2", "share_of_atoms": 0.645, "formation_energy_eV_per_atom": -0.388, "structure_is_from": "the Materials Project"}, {"formula": "Sr28Tl11", "space_group": "Imm2", "share_of_atoms": 0.322, "formation_energy_eV_per_atom": -0.367, "structure_is_by_analogy": true}, {"formula": "Sr", "share_of_atoms": 0.033}], "energy_above_that_mixture_meV_per_atom": 0}, "structure": {"cell": {"a": 20.459, "b": 5.826, "c": 8.103, "beta": 109.61}, "sites": [["Sr", "4i", 0.0976, 0, 0.4445], ["Sr", "4i", 0.1659, 0, 0.9577], ["Sr", "4i", 0.2967, 0, 0.6959], ["Sr", "4i", 0.4721, 0, 0.2109], ["Tl", "2a", 0, 0, 0], ["In", "4i", 0.3191, 0, 0.3017]], "relaxed_in": "r²SCAN", "before_relaxation": {"source": "a calculated one from the Alexandria database", "space_group": "C2/m", "cell": {"a": 20.306, "b": 5.86, "c": 8.186, "beta": 110.23}, "sites": [["Sr", "4i", 0.0979, 0, 0.4483], ["Sr", "4i", 0.167, 0, 0.9562], ["Sr", "4i", 0.3001, 0, 0.6996], ["Sr", "4i", 0.4729, 0, 0.2146], ["Tl", "2a", 0, 0, 0], ["In", "4i", 0.3197, 0, 0.3053]]}}, "notes_on_the_results": {"notes": ["The relaxed crystal is itself among the listed phases, one from Alexandria.", "The magnetic order is undecided, since a rougher run with opposed spins, which are slight within the atomic spheres, ended near or below parallel spins and wasn't followed up. DFT often gives a metal weak moments that the real one lacks, so this one's may not be real."]}, "run_times": {"relaxation_and_ground_state": ["The learned potential PET-MAD, first guess at the structure, which DFT may not use (11 atoms): 11 s on 4 vCPUs (Intel Xeon).", "Our DFT code, r²SCAN single point, 2 runs (11 atoms): 10 s (72 k-points, light settings) and 20 s (24 k-points, spin-polarised) on 4 vCPUs (Intel Xeon).", "Our DFT code, r²SCAN single point, 9 runs (spin-polarised, light settings): from 16 s (22 atoms, 36 k-points) to 6.7 min (44 atoms, 36 k-points) on 16 vCPUs (Intel Xeon), summing to 11 min.", "Our DFT code, r²SCAN relaxation, 4 runs (spin-polarised): from 54 s (11 atoms, 100 k-points, 5 steps) to 2.9 min (22 atoms, 60 k-points, 6 steps) on 16 vCPUs (Intel Xeon), summing to 7.0 min.", "Our DFT code, r²SCAN single point with band energies, 2 runs (11 atoms, 200 k-points, spin-polarised): 55 s (bands at 17 k-points) and 59 s (bands at 157 k-points) on 16 vCPUs (Intel Xeon).", "Our DFT code, r²SCAN single point with density of states (11 atoms, 48 k-points, 384-point k-mesh for the density of states, spin-polarised): 36 s on 16 vCPUs (Intel Xeon).", "Our DFT code, r²SCAN+SOC single point with density of states (11 atoms, 48 k-points, 384-point k-mesh for the density of states): 2.5 min on 16 vCPUs (Intel Xeon).", "Together these used 6.2 vCPU-hours."]}}